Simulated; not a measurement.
{"formula": "Y2Sc5Ir3", "space_group": "Cmc2_1", "property": "Bader charges", "method": {"name": "r²SCAN, with Bader's analysis of the density", "program": "our DFT code", "known_error": "In our tests on over 100 crystals, our DFT code's and VASP's mean charges of an element differed by 0.01 e in the median, and by about 0.3 e at most, in perchlorates, where our DFT code's match a calculation with all the electrons."}, "notes": ["Sites are numbered by element in the order of the structure's list, and are given only where an element's atoms differ by 0.05 e or more.", "A Bader charge is not an oxidation state: in a salt it's usually smaller, and in an alloy it also counts how the atoms share the space.", "Our own script averages the atoms' charges, and gives any maximum of the density on a bond between two like atoms of a non-metal or metalloid to those atoms.", "Electrons between the atoms, as in an electride, count as an atom's unless the density has a maximum there.", "The values leave out spin–orbit coupling."], "structure": {"cell": {"a": 4.622, "b": 27.348, "c": 6.767}, "sites": [["Y", "4a", 0, 0.0225, 0], ["Y", "4a", 0, 0.3297, 0.1059], ["Sc", "4a", 0, 0.0996, 0.3695], ["Sc", "4a", 0, 0.201, 0.9488], ["Sc", "4a", 0, 0.2244, 0.3927], ["Sc", "4a", 0, 0.3788, 0.5474], ["Sc", "4a", 0, 0.4465, 0.1642], ["Ir", "4a", 0, 0.1112, 0.7645], ["Ir", "4a", 0, 0.2861, 0.6988], ["Ir", "4a", 0, 0.456, 0.7826]], "relaxed_in": "r²SCAN", "starting_structure": "a calculated one from the Alexandria database"}, "values": {"mean_charges_e": {"Y": 1.47, "Sc": 1.4, "Ir": -3.31}, "charges_of_unlike_sites_e": {"Y1": 1.54, "Y2": 1.41, "Sc1": 1.4, "Sc2": 1.44, "Sc3": 1.28, "Sc4": 1.46, "Sc5": 1.41, "Ir1": -3.39, "Ir2": -3.54, "Ir3": -3.01}, "mean_basin_volumes_Å3": {"Y": 17.0, "Sc": 12.6, "Ir": 38.9}}, "ground_state": {"method": "r²SCAN", "program": "our DFT code", "energy_above_hull_meV_per_atom": 36, "magnetic_order": "none"}, "run_times": {"this_property": ["Our DFT code, r²SCAN single point with Bader charges (20 atoms, 288 k-points): 70 s on 16 vCPUs (Intel Xeon)."]}}